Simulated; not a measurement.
{"formula": "La6WO12", "space_group": "R-3", "property": "point defect", "of": {"defect": "Zr on La's site"}, "method": {"name": "r²SCAN supercell at one k-point, searched from several starting structures in PBEsol, corrected for its size, and set against HSE06's band edges", "program": "VASP 6.6.1, with our DFT code for the band edges and the permittivity, and pydefect 0.10.1 for the correction", "known_error": "Twenty donors' levels were 0.15 eV from measured ones on average, but the seven deeper than 0.1 eV were 0.4 off and the worst 1.4; formation energies were 0.5 eV off for Schottky and Frenkel pairs, nearly all in halides, and a like calculation of neutral oxygen vacancies was 0.8 eV off."}, "notes": ["Charges from +1 to −1 were calculated, in a supercell of 57 atoms whose images lie 9.9 Å apart. There, at one mean-value k-point, away from Γ, VASP relaxed eleven defect structures with PBEsol, and then, with r²SCAN, the best at each charge that the defect held. A relaxation stops, often at its first step in the second functional, once it is predicted to gain under 4 meV more in the first or 8 meV in the second, and that gain is counted. One that runs out of steps may have up to 50 meV left. The size correction (after Kumagai and Oba) uses a static permittivity of 20 to 29 by axis.", "The band edges are HSE06's, by our DFT code, 4.6 eV apart. Aligned by the mean electrostatic potential, HSE06's valence-band top lies 0.66 eV below r²SCAN's, and its conduction-band bottom 0.42 eV above r²SCAN's, whose gap is 3.49 eV with the supercell's settings. These values leave out spin–orbit coupling, which narrows the ground state's gap by 0.10 eV. Unless it is said below, a deep level stays put while those edges move, so its depth changes by that edge's shift.", "Only the nearest neighbours are listed, so longer bonds may be left out.", "The remaining notes are on the crystal's structure and ground state.", "In a wide-gap oxide of Ti, V, Nb, Ta, Mo or W, the gap in r²SCAN is typically 0 to 15% below the measured edge of absorption, by our tests."], "caution": "Some of these results are doubtful; see the notes after them.", "structure": {"cell": {"a": 10.305, "c": 9.935}, "sites": [["La", "18f", 0.0477, 0.7916, 0.6487], ["W", "3a", 0, 0, 0], ["O", "18f", 0.0372, 0.8095, 0.4045], ["O", "18f", 0.04, 0.8649, 0.8937]], "relaxed_in": "r²SCAN", "starting_structure": "a calculated one from the Alexandria database"}, "values": {"stable_charges": null, "transition_levels": null, "formation_energy_with_fermi_level_at_valence_band_top_eV": null, "formation_energy_with_fermi_level_in_mid_gap_eV": null}, "ground_state": {"method": "r²SCAN", "program": "our DFT code", "energy_above_hull_meV_per_atom": 0, "magnetic_order": "none"}, "notes_on_the_results": {"notes": ["The defect's levels aren't settled, since at a charge of −1 a run didn't finish or didn't settle.", "The study goes on without counting those runs of the defect, so none of the numbers below is settled. That leaves no calculated state at a charge of −1, though one there may be stable. It may lie far lower, so any formation energy below may be far too high, and any charge beyond those that were calculated is a guess. As the Fermi level rises through the gap, the defect's charge goes from +1 to 0. (+1/0) lies 3.47 eV above the valence-band top and 1.09 eV below the conduction-band bottom: its electron traps itself on a single W (one with 6 O neighbours). That comes from the closed shell's own orbital, counted from the band edge, which avoids the self-interaction that spreads such a carrier. This level moves with that edge, so HSE06's shift is no part of its depth. A missing state could only deepen the donor level.", "At a charge of +1, it has 6 O at 2.04 to 2.59 Å, where La had 7 O at 2.33 to 2.77 Å (of which 1 O is now 3.24 Å away). At a charge of 0 the defect has the trapped electron. 73% of its orbital is on one W. The W's 6 bonds to O, of 1.90 to 2.02 Å, change by between −0.01 and +0.15 Å.", "Formation energy, not settled: 0.08 eV with the Fermi level in mid-gap (−2.21 eV at the valence-band top and 1.27 eV at the conduction-band bottom), under the conditions of growth that favour the defect most, with chemical potentials, counted from the elements at 0 K, of −4.35 eV for Zr and −3.82 eV for La, in equilibrium with elemental W, solid La₂WO₆ from the Materials Project and solid La₂Zr₂O₇ from the Materials Project. Where the energy is below zero, the defect would form until it had moved the Fermi level.", "At a charge of 0 the defect can capture a hole from the valence-band top, which frees 3.47 eV. Its luminescence isn't settled, since its levels aren't, so these numbers are only for information. The atoms then move, by 2.0 amu^½ Å in mass-weighted distance, and give 0.99 eV to phonons, so the emission peaks at 2.49 eV. Of that relaxation, 0.34 eV is the correction for the cell's size, mostly for the ions' polarisation beyond it. The motion and its forces are only those within the cell. By the forces that set off that motion, the phonons' mean energy is 67 meV, and so the Huang–Rhys factor is 15. That makes the band 0.61 eV wide at half its height in the cold, and 0.65 eV at 300 K. The two states' parabolas cross 1.6 eV up, which is the classical barrier to capture without light. Any error in HSE06's gap passes into these energies.", "Where Zr has a partly filled d or f shell, its levels are less sure, since r²SCAN misplaces such a shell. At a charge of −1 the extra electrons spread widely from each of the search's usual starting structures that settled in PBEsol, whose conduction band lies too low. A DX centre isn't ruled out."]}, "run_times": {"this_property": ["Our DFT code, r²SCAN single point (19 atoms, 54 k-points): 10 s on 4 vCPUs (AMD EPYC).", "Our DFT code, HSE06 single point with band energies (19 atoms, 3×3×3 k-mesh, bands at 3 k-points): 98 s on 16 vCPUs (AMD EPYC).", "Our DFT code, r²SCAN single point with band energies (19 atoms, 81 k-points, bands at 4 k-points): 17 s on 4 vCPUs (AMD EPYC).", "Our DFT code, r²SCAN DFPT Γ-point phonons, permittivity and Born charges with their ground state (19 atoms, 54 k-points, further k-points of its own for the field's response): 55 s on 16 vCPUs (AMD EPYC).", "pydefect, finite-size charge corrections, 16 runs: 2 to 4 s each on 4 vCPUs, summing to 41 s.", "Its runs, timed or not, include those on the perfect crystal, and any on an element, but not those behind its hull of competing phases."]}}